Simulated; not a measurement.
{"formula": "CsBa2SnS4", "space_group": "Cmcm", "property": "electric field gradients and quadrupole couplings", "method": {"name": "r²SCAN+rVV10", "program": "dft", "known_error": "In our tests on 74 crystals, 83 quadrupole couplings of various elements lay typically 10% from the measured ones, and within 25% four times in five, though small ones can be far off."}, "notes": ["The gradients are for atoms at rest. Vzz is the tensor's principal value of largest size. A coupling is the size of eQVzz/h, for the isotope's tabulated quadrupole moment Q (Stone, IAEA, INDC(NDS)-0833, 2021). A site's number counts its element's sites in the structure's order.", "Spin–orbit coupling is left out, which can move the gradients at and beside Sn. In our tests it moved some heavy elements' by next to nothing, and Bi's in Bi₂Se₃ by over half."], "caution": "Some of these results are doubtful; see the notes after them.", "structure": {"cell": {"a": 4.692, "b": 15.336, "c": 15.051}, "sites": [["Cs", "4c", 0, 0.1091, 0.25], ["Ba", "8f", 0, 0.3723, 0.042], ["Sn", "4c", 0, 0.8479, 0.25], ["S", "4a", 0, 0, 0], ["S", "4c", 0, 0.4159, 0.25], ["S", "8f", 0, 0.2524, 0.6232]], "relaxed_in": "r²SCAN+rVV10", "starting_structure": "a calculated one from the Alexandria database"}, "values": {"sites": {"Cs": {"Vzz_1e21_V_per_m2": 1.68, "asymmetry": 0.12, "isotope": "133Cs", "quadrupole_coupling_size_MHz": 0.139, "highest_NQR_line_MHz": 0.03}, "Ba": {"Vzz_1e21_V_per_m2": -5.61, "asymmetry": 0.92, "isotope": "137Ba", "quadrupole_coupling_size_MHz": 32.0, "highest_NQR_line_MHz": 18.1}, "Sn": {"Vzz_1e21_V_per_m2": -7.9, "asymmetry": 0.83}, "S1": {"Vzz_1e21_V_per_m2": 2.86, "asymmetry": 0.37, "Vzz_axis": "at 89° to its shortest bond (to Ba)", "isotope": "33S", "quadrupole_coupling_size_MHz": 4.8, "highest_NQR_line_MHz": 2.45}, "S2": {"Vzz_1e21_V_per_m2": 16.7, "asymmetry": 0.22, "Vzz_axis": "along a", "isotope": "33S", "quadrupole_coupling_size_MHz": 28.1, "highest_NQR_line_MHz": 14.1}, "S3": {"Vzz_1e21_V_per_m2": 11.1, "asymmetry": 0.03, "Vzz_axis": "towards a neighbouring Sn", "isotope": "33S", "quadrupole_coupling_size_MHz": 18.7, "highest_NQR_line_MHz": 9.33}}}, "ground_state": {"method": "r²SCAN+rVV10", "program": "dft", "energy_above_hull_meV_per_atom": 69, "magnetic_order": "none"}, "notes_on_the_results": {"notes": ["By Löwdin's projections, S1's p orbital along the axis of Vzz holds 1.62 electrons, and the two across it 1.63 each on average; S2's p orbital along the axis of Vzz holds 1.27 electrons, and the two across it 1.68 each on average; S3's p orbital along the axis of Vzz holds 1.38 electrons, and the two across it 1.69 each on average. These counts move charge from anions to cations, so they compare only between sites with like neighbours, and to about 0.03 electron. In our tests such counts followed large changes of a gradient, but not always those of about 10%.", "At Cs, Ba and Sn, a coarser mesh of k-points may change the gradient by up to a quarter, or by 0.04 × 10²¹ V/m² where it is small.", "Where the asymmetry is near 1, Vzz's sign and axis say little."]}, "run_times": {"this_property": ["r²SCAN+rVV10 single point with electric field gradients, 2 runs (16 atoms): 33 s (192 k-points) and 38 s (432 k-points) on 16 vCPUs (Intel Xeon).", "r²SCAN+rVV10 single point (16 atoms, 192 k-points): 31 s on 16 vCPUs (Intel Xeon).", "Together these used 27 vCPU-minutes."]}}